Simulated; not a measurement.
{"material": "amorphous SiO₂/largely crystalline HfO₂ with an oxide layer of Ce, at 10.9×10¹⁴ cations/cm²", "family": "thinner and thicker dipole layers between amorphous silica and largely crystalline hafnia", "design": {"dopant": "Ce", "codopant": null, "share": 50, "cations": 12}, "added_cations_1e14_per_cm2": {"Ce": 10.88}, "method": "Learned potentials made this structure. NEP89 quenched the two films, and PET-MAD relaxed them, and then, with every mass set to 25 u, melted the middle of the stack at 5000 K, held it at 3200 K for 4.5 ps, cooled it to 1400 K in 9 ps and then to 100 K, and relaxed it. r²SCAN at 500 eV (PAW, Γ point, dipole correction) then relaxed it for up to 12 steps, towards 0.12 eV/Å. Atoms tagged 0 stayed where the potentials put them, and those tagged 2 moved as one body. The undoped stacks' and crystalline oxides' values were calculated beforehand in the DFT code, with the same PAW files. A threshold shift is the vacuum step of a blank, which is the same stack with a layer of HfO₂, less this stack's. The blank's layer has as many cations as this one. What HSE06 adds to the blank is taken from a blank with eight. No cell was tested for whether bonds still join the silica to the hafnia.", "check_against_measurements": "At this dose the method failed its check. With La, Al and Y, mean shifts from the blank were 0.37 V off, where predicting no shift gives 0.29, though the three came out in the measured order. From the stack with no layer, which wasn't the check's zero, they were 0.20 V off. The measured values were interpolated or scaled from other doses, and the other elements and quantities are unchecked at this one. No measured shift was compared for Ce.", "limits": "There is no silicon channel, gate metal or fixed charge, and the layer was put at the interface by hand. The potentials have no explicit long-range electrostatics. PET-MAD's energies favour large dipoles more than r²SCAN's do, so it probably exaggerates differences between layers. The slab's free faces can set its gap. The melt's height is fixed by an assumed volume for each oxide, which the added thickness mostly repeats.", "note": "This is one small glass. Its step scatters from glass to glass by 0.6 to 1.2 V, depending on the layer, so only the mean of many is a prediction. A state's shares are as the DFT code divides it among the atoms, and another division would give other shares.", "zero_of_the_shifts": "The blank only adds HfO₂ to HfO₂, which should shift nothing, yet its vacuum step lies 0.41 ± 0.05 V from that of the stack with no layer, for an unknown cause. So the zero of these shifts is unsure by about that much, and those from the blank were mostly more negative than the measured ones.", "threshold_shift_of_all_cells_V": {"mean": -0.742, "standard_error": 0.063, "cells": 125, "mean_from_the_stack_with_no_layer": -0.341}, "r2SCAN": {"vacuum_step_hafnia_less_silica_eV": -0.873, "slab_gap_eV": 1.612, "highest_filled_state_shares": {"Si": 0.0, "O": 0.87, "Hf": 0.01, "Ce": 0.11}, "lowest_empty_state_shares": {"Si": 0.0, "O": 0.03, "Hf": 0.0, "Ce": 0.97}, "threshold_shift_V": -0.851, "largest_force_left_eV_per_angstrom": 0.251, "dopants": {"Ce": {"effective_coordination_number": 5.58, "oxygen_bond_angstrom": 2.269, "share_of_its_oxygens_on_Si": 0.25, "share_of_its_oxygens_on_Hf": 0.45}}, "Si_O_Si_bridges": 45, "oxygens_on_one_Si": 7, "O_O_bonds": 0}, "structure_from_the_learned_potentials": {"cell_angstrom": [10.5, 10.5, 31.0], "elements": "Si Si O O Si O O Si O Si Si Si O O O O Si Si O O O O Si O O O O O Si O Si O O O O O Si O Si O Si O O O O O O O O O Si O Si Si Si Si O Si O O O O O Si Si O O O O O O Si O O O O O O Hf O O O O O Hf O O Hf O Hf O O Hf O O O Hf Hf O Hf Hf O O Hf O O O O Hf Hf O Hf Hf Hf O O O O Hf O O O O O O O Hf O Hf Hf O O Hf O O O O Hf Hf Hf O Hf O O O O Ce Ce O Ce O O O Ce Ce O O O O O O O O O Ce O Ce O Ce Ce Ce Ce O O O O O O O Ce", "tags": "100111101110010111010010101001011010100111000111111010001110000100111010112212212112222221111121121222211212222121211112221111112122212121211122111111111111111111111111111111111111", "positions_angstrom": [[8.293, 2.69, 11.187], [10.06, 7.42, 6.296], [2.42, 7.739, 7.435], [3.397, 8.137, 9.799], [2.334, 2.97, 12.844], [0.474, 3.594, 9.274], [6.841, 6.048, 10.067], [6.4, 3.985, 6.843], [4.491, 1.426, 10.438], [4.001, 4.887, 11.46], [5.574, 9.032, 12.002], [7.18, 6.887, 5.99], [9.618, 8.591, 7.348], [7.145, 1.736, 10.623], [2.889, 2.609, 8.359], [0.473, 9.084, 9.364], [0.33, 3.51, 10.888], [8.038, 5.27, 9.298], [6.654, 5.325, 5.9], [9.856, 2.171, 11.166], [2.307, 5.9, 5.639], [6.117, 7.909, 5.26], [6.77, 6.312, 11.676], [0.992, 3.598, 6.833], [4.234, 4.234, 9.993], [8.722, 7.001, 5.431], [9.753, 8.04, 11.293], [6.251, 1.048, 8.407], [8.091, 9.01, 7.713], [8.426, 4.067, 10.335], [3.432, 8.661, 8.285], [1.976, 0.399, 10.571], [1.793, 8.255, 12.03], [0.709, 1.144, 8.28], [5.434, 2.104, 14.301], [4.889, 4.062, 7.412], [9.601, 8.137, 9.704], [2.571, 5.163, 8.114], [4.986, 8.916, 5.885], [2.861, 6.006, 11.276], [1.401, 10.406, 9.124], [10.426, 9.987, 13.024], [0.806, 8.001, 5.392], [0.138, 6.085, 7.057], [6.625, 2.439, 6.262], [4.506, 7.743, 12.046], [6.016, 9.832, 10.584], [6.092, 9.627, 13.452], [4.783, 9.005, 18.393], [9.195, 6.518, 9.263], [3.086, 7.612, 11.31], [2.778, 10.134, 8.278], [0.25, 8.475, 12.512], [1.266, 2.675, 8.168], [3.678, 4.028, 8.479], [6.469, 0.862, 6.782], [6.878, 7.89, 11.988], [3.347, 0.717, 11.366], [8.608, 0.783, 18.116], [7.447, 4.266, 8.042], [7.717, 10.283, 6.726], [4.834, 8.659, 7.491], [3.55, 8.438, 5.198], [5.963, 0.838, 10.003], [1.484, 5.181, 6.888], [7.299, 7.582, 7.476], [1.827, 3.072, 11.314], [8.322, 9.121, 9.308], [9.85, 2.245, 15.981], [5.354, 0.035, 5.857], [2.961, 1.468, 12.795], [2.321, 7.546, 5.82], [1.232, 0.615, 17.403], [8.531, 4.909, 17.79], [3.694, 4.464, 25.751], [6.139, 7.958, 25.799], [7.326, 9.746, 20.21], [6.459, 6.206, 23.986], [7.576, 0.958, 24.266], [7.77, 1.018, 22.144], [3.738, 6.203, 23.79], [5.446, 0.207, 16.371], [2.447, 7.974, 22.14], [8.992, 9.706, 23.79], [7.576, 4.458, 24.272], [8.946, 7.959, 25.747], [3.692, 0.959, 25.742], [2.327, 7.956, 24.268], [6.134, 0.954, 25.791], [3.787, 2.524, 21.673], [10.484, 4.256, 21.456], [2.768, 4.002, 17.678], [9.1, 9.716, 21.581], [10.246, 7.483, 13.7], [8.94, 0.96, 25.743], [5.353, 4.732, 15.704], [10.17, 10.016, 17.934], [10.24, 6.206, 25.376], [2.483, 9.568, 19.949], [2.327, 4.458, 24.273], [4.992, 9.704, 25.37], [6.458, 2.708, 23.984], [1.212, 9.707, 23.988], [6.825, 4.489, 20.245], [1.217, 3.032, 13.992], [6.138, 4.453, 25.802], [5.844, 4.547, 18.494], [8.986, 2.712, 23.79], [4.989, 6.205, 25.378], [2.324, 0.958, 24.271], [3.737, 2.714, 23.792], [9.429, 6.039, 21.637], [7.579, 7.956, 24.272], [6.556, 1.196, 20.42], [1.208, 6.206, 23.981], [6.999, 2.769, 16.758], [7.78, 8.006, 22.136], [5.59, 1.249, 18.711], [9.283, 2.618, 21.719], [8.944, 4.464, 25.748], [3.74, 9.704, 23.786], [1.207, 2.707, 23.981], [10.213, 0.918, 21.558], [8.128, 4.255, 14.943], [8.092, 2.76, 19.946], [10.328, 7.884, 21.749], [1.173, 7.968, 20.138], [10.046, 9.354, 19.802], [10.239, 9.706, 25.377], [3.782, 6.401, 21.658], [0.889, 7.954, 25.798], [0.883, 0.958, 25.8], [4.989, 2.707, 25.377], [7.94, 4.408, 22.152], [0.887, 4.454, 25.798], [0.464, 5.246, 15.929], [3.696, 7.957, 25.74], [3.516, 9.761, 21.632], [10.238, 2.707, 25.375], [6.622, 7.745, 20.481], [1.083, 8.29, 18.011], [8.779, 2.777, 17.655], [6.463, 9.705, 23.978], [8.986, 6.208, 23.79], [5.46, 5.348, 12.044], [0.217, 3.303, 18.354], [9.622, 1.322, 13.932], [9.728, 5.264, 13.921], [10.471, 4.71, 11.899], [4.998, 2.787, 17.201], [3.617, 3.983, 12.787], [2.542, 0.98, 22.23], [7.789, 5.675, 12.757], [1.664, 4.351, 19.693], [6.71, 9.605, 17.591], [5.565, 5.909, 20.948], [8.325, 0.115, 14.806], [6.943, 7.538, 18.455], [8.022, 6.17, 20.286], [8.071, 2.756, 12.786], [5.651, 3.051, 21.054], [2.814, 2.647, 19.992], [4.889, 8.256, 21.382], [3.322, 1.763, 16.143], [10.12, 6.576, 17.273], [0.104, 6.24, 19.625], [4.386, 0.232, 14.506], [4.93, 0.679, 21.43], [6.79, 5.853, 16.864], [3.117, 9.927, 17.628], [6.34, 3.875, 13.942], [1.459, 2.918, 16.491], [6.511, 8.054, 15.83], [4.079, 10.009, 12.115], [2.663, 6.428, 20.027], [2.948, 4.476, 22.015], [3.136, 9.458, 15.582], [9.107, 8.798, 16.802], [8.646, 6.598, 15.557], [8.004, 8.466, 14.482]]}, "structure_after_r2SCAN": {"cell_angstrom": [10.5, 10.5, 31.0], "elements": "Si Si O O Si O O Si O Si Si Si O O O O Si Si O O O O Si O O O O O Si O Si O O O O O Si O Si O Si O O O O O O O O O Si O Si Si Si Si O Si O O O O O Si Si O O O O O O Si O O O O O O Hf O O O O O Hf O O Hf O Hf O O Hf O O O Hf Hf O Hf Hf O O Hf O O O O Hf Hf O Hf Hf Hf O O O O Hf O O O O O O O Hf O Hf Hf O O Hf O O O O Hf Hf Hf O Hf O O O O Ce Ce O Ce O O O Ce Ce O O O O O O O O O Ce O Ce O Ce Ce Ce Ce O O O O O O O Ce", "tags": "100111101110010111010010101001011010100111000111111010001110000100111010112212212112222221111121121222211212222121211112221111112122212121211122111111111111111111111111111111111111", "positions_angstrom": [[8.278, 2.644, 11.146], [10.06, 7.42, 6.296], [2.42, 7.739, 7.435], [3.432, 8.158, 9.804], [2.395, 3.05, 12.792], [0.432, 3.567, 9.26], [6.865, 6.09, 10.069], [6.4, 3.985, 6.843], [4.647, 1.475, 10.494], [4.086, 4.954, 11.47], [5.629, 9.066, 12.008], [7.18, 6.887, 5.99], [9.618, 8.591, 7.348], [7.453, 1.509, 10.398], [2.889, 2.609, 8.359], [0.485, 9.113, 9.383], [0.375, 3.598, 10.875], [8.042, 5.277, 9.304], [6.654, 5.325, 5.9], [9.882, 2.343, 11.375], [2.307, 5.9, 5.639], [6.117, 7.909, 5.26], [6.862, 6.316, 11.692], [0.992, 3.598, 6.833], [4.254, 4.29, 9.989], [8.722, 7.001, 5.431], [9.776, 8.111, 11.332], [6.251, 1.048, 8.407], [8.091, 9.01, 7.713], [8.382, 4.049, 10.337], [3.432, 8.661, 8.285], [2.068, 0.451, 10.554], [1.827, 8.383, 12.002], [0.709, 1.144, 8.28], [5.59, 2.426, 14.49], [4.889, 4.062, 7.412], [9.615, 8.152, 9.732], [2.571, 5.163, 8.114], [4.986, 8.916, 5.885], [2.93, 6.074, 11.319], [1.424, 10.427, 9.137], [10.375, 10.165, 12.982], [0.806, 8.001, 5.392], [0.138, 6.085, 7.057], [6.625, 2.439, 6.262], [4.532, 7.815, 12.087], [6.027, 9.775, 10.544], [6.217, 9.763, 13.381], [5.257, 9.286, 18.559], [9.219, 6.523, 9.29], [3.122, 7.682, 11.328], [2.778, 10.134, 8.278], [0.296, 8.682, 12.493], [1.266, 2.675, 8.168], [3.678, 4.028, 8.479], [6.469, 0.862, 6.782], [6.913, 7.887, 12.058], [3.437, 0.774, 11.359], [8.877, 0.932, 18.005], [7.447, 4.266, 8.042], [7.717, 10.283, 6.726], [4.834, 8.659, 7.491], [3.55, 8.438, 5.198], [6.065, 0.789, 9.992], [1.484, 5.181, 6.888], [7.299, 7.582, 7.476], [1.866, 3.116, 11.269], [8.331, 9.118, 9.309], [10.104, 2.145, 16.049], [5.354, 0.035, 5.857], [3.037, 1.555, 12.772], [2.321, 7.546, 5.82], [1.614, 0.754, 17.435], [8.634, 5.157, 17.756], [3.974, 4.727, 25.616], [6.419, 8.222, 25.663], [7.613, 10.041, 20.105], [6.739, 6.47, 23.851], [7.856, 1.222, 24.131], [8.044, 1.308, 22.017], [4.018, 6.466, 23.655], [5.31, 0.492, 16.512], [2.688, 8.216, 21.994], [9.272, 9.969, 23.654], [7.856, 4.721, 24.137], [9.226, 8.222, 25.612], [3.973, 1.222, 25.606], [2.607, 8.219, 24.133], [6.414, 1.217, 25.656], [4.041, 2.787, 21.526], [10.749, 4.522, 21.326], [2.96, 4.252, 17.572], [9.373, 9.977, 21.43], [10.386, 7.715, 13.748], [9.22, 1.224, 25.608], [5.604, 5.057, 15.608], [10.472, 10.186, 17.744], [10.52, 6.469, 25.24], [2.76, 9.754, 19.816], [2.607, 4.721, 24.137], [5.272, 9.967, 25.235], [6.738, 2.972, 23.849], [1.492, 9.97, 23.853], [7.078, 4.759, 20.082], [1.264, 3.219, 13.912], [6.418, 4.717, 25.667], [6.044, 4.716, 18.334], [9.266, 2.975, 23.655], [5.27, 6.468, 25.243], [2.604, 1.222, 24.135], [4.017, 2.978, 23.656], [9.658, 6.305, 21.509], [7.859, 8.219, 24.136], [6.847, 1.488, 20.342], [1.488, 6.469, 23.846], [7.386, 3.15, 16.314], [8.024, 8.275, 21.996], [6.295, 1.716, 18.466], [9.566, 2.892, 21.597], [9.224, 4.727, 25.613], [4.02, 9.967, 23.65], [1.487, 2.97, 23.846], [10.472, 1.181, 21.402], [9.073, 3.812, 14.325], [8.397, 3.033, 19.803], [10.567, 8.158, 21.624], [1.412, 8.197, 20.031], [10.31, 9.593, 19.632], [10.519, 9.969, 25.242], [4.04, 6.658, 21.52], [1.169, 8.217, 25.663], [1.163, 1.222, 25.664], [5.269, 2.97, 25.242], [8.197, 4.668, 21.998], [1.167, 4.718, 25.663], [0.592, 5.486, 15.863], [3.976, 8.22, 25.605], [3.777, 10.004, 21.509], [10.518, 2.97, 25.24], [6.847, 8.069, 20.35], [1.35, 8.478, 17.895], [8.934, 2.971, 17.622], [6.743, 9.968, 23.843], [9.266, 6.472, 23.654], [5.549, 5.38, 12.081], [0.341, 3.621, 18.193], [9.564, 1.613, 13.994], [10.133, 5.488, 13.787], [10.609, 4.933, 11.707], [5.255, 2.998, 16.931], [3.651, 4.062, 12.768], [2.824, 1.229, 22.097], [7.95, 5.658, 12.69], [1.913, 4.614, 19.553], [6.998, 10.027, 17.509], [5.767, 6.201, 20.654], [8.294, 0.258, 14.904], [7.366, 7.855, 18.325], [8.238, 6.459, 20.176], [7.679, 2.534, 12.635], [5.931, 3.328, 20.955], [3.061, 2.903, 19.858], [5.166, 8.499, 21.389], [3.444, 2.144, 15.851], [10.128, 6.701, 17.265], [0.317, 6.483, 19.534], [4.569, 0.452, 14.451], [5.125, 0.937, 21.103], [6.741, 6.336, 16.898], [3.358, 9.871, 17.554], [6.791, 4.039, 14.056], [1.646, 3.108, 16.398], [6.633, 8.429, 15.836], [4.148, 10.08, 12.146], [2.908, 6.681, 19.882], [3.215, 4.738, 21.863], [3.315, 9.616, 15.457], [9.417, 8.887, 16.616], [8.483, 6.549, 15.369], [8.162, 8.644, 14.422]]}, "run_times": ["melt and quench of 2 cells with the learned potential PET-MAD, 64 runs (180 atoms): 2,544 to 5,465 s each on 4 vCPUs (AMD EPYC, Intel Xeon).", "r²SCAN relaxation, 127 runs (180 atoms): 558 to 12,392 s each on 16 vCPUs (AMD EPYC, Intel Xeon).", "HSE06 single point, 4 runs (180 atoms): 775 to 987 s each on 16 vCPUs (AMD EPYC, Intel Xeon)."]}